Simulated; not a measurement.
{"series": "Wet etching by H₃PO₄, with 2 further water molecules: Si(OH)₃ bound to SiH₃ through a bridge", "what_changes": "the bridge", "about": "These values are gathered from the members' own records, and the series may have further members that aren't given here. A pair of members is compared in the methods that have both. The methods disagree on it if two put it in opposite orders, each by more than any stated margin, and it's otherwise too close to tell if one is within that margin. Signs are counted likewise. A percentage is null where the mean size is within the margin. Agreement between methods doesn't show that they're right.", "quantities": [{"quantity": "the free-energy barrier at 25 °C, in kJ/mol, as the largest rise from the separate reactants, their complex or an intermediate", "methods_and_checks": ["Each cluster is a free molecule, whose name gives the bond that breaks after a dash, or as atoms 1 and 2 of its SMILES, and one step's rate isn't a film's etch rate. The functionals' values are def2-TZVPD single points by PySCF 2.15.1, in SMD water unless another continuum is named, on B3LYP-D4's structures, which a learned potential proposed, and with B3LYP-D4's vibrations. Any CCSD(T) is Psi4 1.11's DLPNO, with MP2's correction to the basis limit and ωB97M-V's solvation. The separate reactants are the cluster alone, and the etchant with its waters, each at 1 mol/L but for water, which is pure. Every method's barrier is along the path whose top is the lowest found by ωB97M-V, though it may start from a minimum beside that path, and every method's highest free energy is on that same path, which needn't be the lowest by the other methods. These calculations missed their check against measurements. ωB97M-V's barriers are 13 kJ/mol (17%) off on average for molecules in water, and order 49 of 53 clearly different pairs rightly, but its differences are about as far off as the measured ones are large. Against films' etch rates it's 27 kJ/mol (30%) off for Si, Ge and their compounds, and 44 (54%) too low for metals' oxides. It orders only 24 of 35 clear pairs of films rightly, and wrongly makes nitride faster than silica in dilute HF, and Ge slower than Si in H₂O₂."], "members": [{"member": "Si(OH)₃–OSiH₃", "note": "Associative. Its record lists a doubt.", "ωB97M-V": 68.8, "PBE0-D3(BJ)": 65.8, "r²SCAN-D4": 64.0, "LC-ωPBE-D3(BJ)": 66.3, "ωB97M-V in C-PCM": 76.0}, {"member": "Si(OH)₃–NHSiH₃", "note": "Associative.", "ωB97M-V": 41.2, "PBE0-D3(BJ)": 38.8, "r²SCAN-D4": 33.9, "LC-ωPBE-D3(BJ)": 42.6, "ωB97M-V in C-PCM": 40.9}], "agreement": {"margin": 4.0, "all methods": {"on_each_member's_sign": {"agree": 2, "disagree": 0}, "on_each_pair's_order": {"agree": 1, "disagree": 0}}, "PBE0-D3(BJ) against ωB97M-V": {"on_each_member's_sign": {"agree": 2, "disagree": 0}, "on_each_pair's_order": {"agree": 1, "disagree": 0}, "mean_difference": -2.7, "mean_absolute_difference_as_percent_of_the_mean_size": 4.9, "mean_absolute_difference_in_changes_between_members_as_percent_of_their_mean_size": 2.2}, "r²SCAN-D4 against ωB97M-V": {"on_each_member's_sign": {"agree": 2, "disagree": 0}, "on_each_pair's_order": {"agree": 1, "disagree": 0}, "mean_difference": -6.05, "mean_absolute_difference_as_percent_of_the_mean_size": 11.0, "mean_absolute_difference_in_changes_between_members_as_percent_of_their_mean_size": 9.1}, "LC-ωPBE-D3(BJ) against ωB97M-V": {"on_each_member's_sign": {"agree": 2, "disagree": 0}, "on_each_pair's_order": {"agree": 1, "disagree": 0}, "mean_difference": -0.55, "mean_absolute_difference_as_percent_of_the_mean_size": 3.5, "mean_absolute_difference_in_changes_between_members_as_percent_of_their_mean_size": 14.1}, "ωB97M-V in C-PCM against ωB97M-V": {"on_each_member's_sign": {"agree": 2, "disagree": 0}, "on_each_pair's_order": {"agree": 1, "disagree": 0}, "mean_difference": 3.45, "mean_absolute_difference_as_percent_of_the_mean_size": 6.8, "mean_absolute_difference_in_changes_between_members_as_percent_of_their_mean_size": 27.2}}}, {"quantity": "the path's highest free energy above the separate reactants at 25 °C, in kJ/mol", "methods_and_checks": ["Each cluster is a free molecule, whose name gives the bond that breaks after a dash, or as atoms 1 and 2 of its SMILES, and one step's rate isn't a film's etch rate. The functionals' values are def2-TZVPD single points by PySCF 2.15.1, in SMD water unless another continuum is named, on B3LYP-D4's structures, which a learned potential proposed, and with B3LYP-D4's vibrations. Any CCSD(T) is Psi4 1.11's DLPNO, with MP2's correction to the basis limit and ωB97M-V's solvation. The separate reactants are the cluster alone, and the etchant with its waters, each at 1 mol/L but for water, which is pure. Every method's barrier is along the path whose top is the lowest found by ωB97M-V, though it may start from a minimum beside that path, and every method's highest free energy is on that same path, which needn't be the lowest by the other methods. These calculations missed their check against measurements. ωB97M-V's barriers are 13 kJ/mol (17%) off on average for molecules in water, and order 49 of 53 clearly different pairs rightly, but its differences are about as far off as the measured ones are large. Against films' etch rates it's 27 kJ/mol (30%) off for Si, Ge and their compounds, and 44 (54%) too low for metals' oxides. It orders only 24 of 35 clear pairs of films rightly, and wrongly makes nitride faster than silica in dilute HF, and Ge slower than Si in H₂O₂."], "members": [{"member": "Si(OH)₃–OSiH₃", "ωB97M-V": 68.8, "PBE0-D3(BJ)": 65.8, "r²SCAN-D4": 64.0, "LC-ωPBE-D3(BJ)": 66.3, "ωB97M-V in C-PCM": 76.0}, {"member": "Si(OH)₃–NHSiH₃", "ωB97M-V": 41.2, "PBE0-D3(BJ)": 38.8, "r²SCAN-D4": 33.9, "LC-ωPBE-D3(BJ)": 42.6, "ωB97M-V in C-PCM": 40.9}], "agreement": {"margin": 4.0, "all methods": {"on_each_member's_sign": {"agree": 2, "disagree": 0}, "on_each_pair's_order": {"agree": 1, "disagree": 0}}, "PBE0-D3(BJ) against ωB97M-V": {"on_each_member's_sign": {"agree": 2, "disagree": 0}, "on_each_pair's_order": {"agree": 1, "disagree": 0}, "mean_difference": -2.7, "mean_absolute_difference_as_percent_of_the_mean_size": 4.9, "mean_absolute_difference_in_changes_between_members_as_percent_of_their_mean_size": 2.2}, "r²SCAN-D4 against ωB97M-V": {"on_each_member's_sign": {"agree": 2, "disagree": 0}, "on_each_pair's_order": {"agree": 1, "disagree": 0}, "mean_difference": -6.05, "mean_absolute_difference_as_percent_of_the_mean_size": 11.0, "mean_absolute_difference_in_changes_between_members_as_percent_of_their_mean_size": 9.1}, "LC-ωPBE-D3(BJ) against ωB97M-V": {"on_each_member's_sign": {"agree": 2, "disagree": 0}, "on_each_pair's_order": {"agree": 1, "disagree": 0}, "mean_difference": -0.55, "mean_absolute_difference_as_percent_of_the_mean_size": 3.5, "mean_absolute_difference_in_changes_between_members_as_percent_of_their_mean_size": 14.1}, "ωB97M-V in C-PCM against ωB97M-V": {"on_each_member's_sign": {"agree": 2, "disagree": 0}, "on_each_pair's_order": {"agree": 1, "disagree": 0}, "mean_difference": 3.45, "mean_absolute_difference_as_percent_of_the_mean_size": 6.8, "mean_absolute_difference_in_changes_between_members_as_percent_of_their_mean_size": 27.2}}}, {"quantity": "the free energy of the whole reaction with the neutral reagent, between separate molecules with no explicit water at 25 °C, in kJ/mol", "methods_and_checks": ["Each cluster is a free molecule, whose name gives the bond that breaks after a dash, or as atoms 1 and 2 of its SMILES, and one step's rate isn't a film's etch rate. The functionals' values are def2-TZVPD single points by PySCF 2.15.1, in SMD water unless another continuum is named, on B3LYP-D4's structures, which a learned potential proposed, and with B3LYP-D4's vibrations. Any CCSD(T) is Psi4 1.11's DLPNO, with MP2's correction to the basis limit and ωB97M-V's solvation. The separate reactants are the cluster alone, and the etchant with its waters, each at 1 mol/L but for water, which is pure.", "Against eight measured equilibria, ωB97M-V's net reactions are 28 kJ/mol (109%) too favourable for the four in which HF replaces a borate's OH, and 6 (47%) off on average for the rest."], "members": [{"member": "Si(OH)₃–OSiH₃", "ωB97M-V": 12.1, "PBE0-D3(BJ)": 12.0, "r²SCAN-D4": 12.3, "LC-ωPBE-D3(BJ)": 12.2, "CCSD(T)": 12.9, "ωB97M-V in C-PCM": 11.0}, {"member": "Si(OH)₃–NHSiH₃", "ωB97M-V": -30.0, "PBE0-D3(BJ)": -28.2, "r²SCAN-D4": -32.0, "LC-ωPBE-D3(BJ)": -28.0, "CCSD(T)": -30.6, "ωB97M-V in C-PCM": -35.9}], "agreement": {"margin": 4.0, "all methods": {"on_each_member's_sign": {"agree": 2, "disagree": 0}, "on_each_pair's_order": {"agree": 1, "disagree": 0}}, "PBE0-D3(BJ) against ωB97M-V": {"on_each_member's_sign": {"agree": 2, "disagree": 0}, "on_each_pair's_order": {"agree": 1, "disagree": 0}, "mean_difference": 0.85, "mean_absolute_difference_as_percent_of_the_mean_size": 4.5, "mean_absolute_difference_in_changes_between_members_as_percent_of_their_mean_size": 4.5}, "r²SCAN-D4 against ωB97M-V": {"on_each_member's_sign": {"agree": 2, "disagree": 0}, "on_each_pair's_order": {"agree": 1, "disagree": 0}, "mean_difference": -0.9, "mean_absolute_difference_as_percent_of_the_mean_size": 5.2, "mean_absolute_difference_in_changes_between_members_as_percent_of_their_mean_size": 5.2}, "LC-ωPBE-D3(BJ) against ωB97M-V": {"on_each_member's_sign": {"agree": 2, "disagree": 0}, "on_each_pair's_order": {"agree": 1, "disagree": 0}, "mean_difference": 1.05, "mean_absolute_difference_as_percent_of_the_mean_size": 5.0, "mean_absolute_difference_in_changes_between_members_as_percent_of_their_mean_size": 4.5}, "CCSD(T) against ωB97M-V": {"on_each_member's_sign": {"agree": 2, "disagree": 0}, "on_each_pair's_order": {"agree": 1, "disagree": 0}, "mean_difference": 0.1, "mean_absolute_difference_as_percent_of_the_mean_size": 3.3, "mean_absolute_difference_in_changes_between_members_as_percent_of_their_mean_size": 3.3}, "ωB97M-V in C-PCM against ωB97M-V": {"on_each_member's_sign": {"agree": 2, "disagree": 0}, "on_each_pair's_order": {"agree": 1, "disagree": 0}, "mean_difference": -3.5, "mean_absolute_difference_as_percent_of_the_mean_size": 16.6, "mean_absolute_difference_in_changes_between_members_as_percent_of_their_mean_size": 11.4}}}]}